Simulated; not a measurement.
{"formula": "Zr3GeO", "space_group": "Cmcm", "property": "electric field gradients and quadrupole couplings", "method": {"name": "r²SCAN", "program": "dft", "known_error": "In our tests on 74 crystals, 83 quadrupole couplings of various elements lay typically 10% from the measured ones, and within 25% four times in five, though small ones can be far off."}, "notes": ["The gradients are for atoms at rest. Vzz is the tensor's principal value of largest size. A coupling is the size of eQVzz/h, for the isotope's tabulated quadrupole moment Q (Stone, IAEA, INDC(NDS)-0833, 2021). A site's number counts its element's sites in the structure's order."], "caution": "Some of these results are doubtful; see the notes after them.", "values": {"sites": {"Zr1": {"Vzz_1e21_V_per_m2": -5.55, "asymmetry": 0.97, "isotope": "91Zr", "quadrupole_coupling_size_MHz": 23.6, "highest_NQR_line_MHz": 6.27}, "Zr2": {"Vzz_1e21_V_per_m2": -6.11, "asymmetry": 0.28, "isotope": "91Zr", "quadrupole_coupling_size_MHz": 26.0, "highest_NQR_line_MHz": 7.69}, "Ge": {"Vzz_1e21_V_per_m2": 2.65, "asymmetry": 0.22, "isotope": "73Ge", "quadrupole_coupling_size_MHz": 12.6, "highest_NQR_line_MHz": 2.09}, "O": {"Vzz_1e21_V_per_m2": 2.63, "asymmetry": 0.15, "Vzz_axis": "along a", "isotope": "17O", "quadrupole_coupling_size_MHz": 1.63, "highest_NQR_line_MHz": 0.486}}}, "structure": {"cell": {"a": 3.544, "b": 11.077, "c": 8.553}, "sites": [["Zr", "4c", 0, 0.0577, 0.25], ["Zr", "8f", 0, 0.3637, 0.0536], ["Ge", "4c", 0, 0.7462, 0.25], ["O", "4a", 0, 0, 0]], "relaxed_in": "r²SCAN", "starting_structure": "a calculated one from the Open Quantum Materials Database"}, "ground_state": {"method": "r²SCAN", "program": "dft", "energy_above_hull_meV_per_atom": 27, "magnetic_order": "none"}, "notes_on_the_results": {"notes": ["By Löwdin's projections, O's p orbital along the axis of Vzz holds 1.61 electrons, and the two across it 1.66 each on average. These counts move charge from anions to cations, so they compare only between sites with like neighbours, and to about 0.03 electron. In our tests an imbalance of under 0.2 electron followed the gradient poorly.", "At Zr1, Zr2 and Ge, a coarser mesh of k-points may change the gradient by up to a quarter, or by 0.04 × 10²¹ V/m² where it is small.", "Where the asymmetry is near 1, Vzz's sign and axis say little."]}, "run_times": {"this_property": ["r²SCAN single point with electric field gradients, 2 runs (10 atoms): 10 s (1,080 k-points) and 18 s (2,304 k-points) on 16 vCPUs (AMD EPYC).", "r²SCAN single point (10 atoms, 576 k-points): 33 s on 4 vCPUs (AMD EPYC).", "Together these used 9.7 vCPU-minutes."]}}